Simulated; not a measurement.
{"formula": "TaB", "space_group": "Cmcm", "property": "dilute substitutional solute", "of": {"solute": "Zn"}, "method": {"name": "r²SCAN supercell, relaxed in a fixed cell and corrected for its strain", "program": "dft", "known_error": "In pure non-magnetic metals, plain r²SCAN missed 22 measured heats of solution by 0.13 eV on average and up to 0.5, 32 changes of volume by 0.6 Å³ and up to 3.8, with transition metals' the worst, and 18 bindings with a vacancy by 0.07 eV and up to 0.2, and all three heats at saturation were 0.3 to 0.7 eV too high; no compound was checked."}, "notes": ["One atom of Zn took the place of one of B or Ta in a supercell of 68 atoms that repeats every 9.3 Å, and the atoms were relaxed in the fixed cell. Each of two unlike sites was calculated.", "The values leave out spin–orbit coupling."], "structure": {"cell": {"a": 3.279, "b": 8.683, "c": 3.155}, "sites": [["Ta", "4c", 0, 0.1455, 0.25], ["B", "4c", 0, 0.44, 0.25]], "relaxed_in": "r²SCAN", "starting_structure": "a measured one from the Crystallography Open Database"}, "values": {"replaces": "B", "heat_of_solution_from_its_element_eV": 1.43, "chemical_potential_of_the_replaced_atom_for_that_heat_from_its_element_eV": -1.6, "heat_of_solution_at_saturation_eV": 1.58, "change_of_volume_Å3_per_solute_atom": 8.8}, "ground_state": {"method": "r²SCAN", "program": "dft", "energy_above_hull_meV_per_atom": 0, "magnetic_order": "none"}, "notes_on_the_results": {"notes": ["Its heat of solution on B is 1.43 eV, counted from hcp Zn (space group P6_3/mmc). That is for the growth of the host that favours the solute most, with a chemical potential, counted from the element at 0 K, of −1.60 eV for B, in equilibrium with solid Ta₃B₂ from the Materials Project. The heat would be 2.21 eV on Ta, in the growth that favours each. So those differences needn't be site preferences. The Zn prefers the site of B to that of Ta by 1.89 eV where the host is grown poorest in B, and the site of Ta to that of B by 0.33 eV where it is poorest in Ta. At saturation the heat on B is 1.58 eV, with chemical potentials, counted from the elements at 0 K, of −0.15 eV for Zn and −1.60 eV for B, in equilibrium with solid Ta₃B₂ from the Materials Project and solid TaZn₂ from the Materials Project. The higher the heat at saturation, the less dissolves.", "With the Zn on B, relaxing moves the nearest atoms: 2 B by 0.12 Å outwards. The Zn ends 0.07 Å off the site, and as nearest neighbours has 2 B at 2.05 Å. By the cell's stress and the host's bulk modulus, each atom of Zn would swell the crystal by 8.8 Å³, or 78% of a mean atom's volume. For the fixed cell's strain, 0.06 eV has been taken off its energy there. For a large misfit, larger cells changed the heats by up to 0.2 eV in our three tests, and may change them by more. This state has no moments, and no run started with one on the solute.", "On Ta the Zn would change the volume by −1.5 Å³, and has 7 B at 2.42 to 2.60 Å and 4 Ta at 2.87 Å.", "No site between the atoms was calculated. Each cell was relaxed again after the Zn had been pushed 0.3 Å off its place, so that no symmetry could hold it. That gained no more than 0.02 eV. A lower form may still have been missed. Zero-point motion and the entropy of vibrations are left out."]}, "run_times": {"this_property": ["Choice of a supercell: 2 s on 16 vCPUs (Intel Xeon).", "r²SCAN single point (4 atoms, 3,570 k-points): 32 s on 4 vCPUs (AMD EPYC).", "r²SCAN single point, 6 runs: from 15 s (4 atoms, 3,570 k-points) to 4.8 min (68 atoms, 210 k-points) on 16 vCPUs (AMD EPYC), summing to 13 min.", "r²SCAN relaxation in a fixed cell, 6 runs (68 atoms, 3×3×3 k-mesh): from 49 s (4 steps) to 77 s (6 steps) on 16 vCPUs (AMD EPYC), summing to 6.2 min.", "Together these used 5.3 vCPU-hours.", "Its runs, timed or not, include those on the perfect crystal, but not any shared ones behind its elements' energies and its competing phases."]}}